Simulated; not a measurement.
{"material": "amorphous Ga₀.₉Zr₀.₁O₁.₅₅ on GaN", "family": "amorphous insulators on GaN and silicon carbide", "design": {"channel": "GaN", "host": "Ga", "guest": "Zr", "share": 0.1, "nitrogen": 0}, "what": "one cell of amorphous Ga₀.₉Zr₀.₁O₁.₅₅", "formula": "Ga42Zr5O73", "method": "Quenched from the melt with the learned potential PET-MAD, which also gave the vibrations, and relaxed with its cell in r²SCAN (our DFT code). The gap with vibrations is from one snapshot, so its difference from the gap at rest is noisy. A gap is at Γ. It passes over one filled level for every 20 anions, and up to as many empty ones that are spread over fewer than ten atoms. The optical permittivity is from r²SCAN in VASP.", "check_against_measurements": {"summary": "Barriers for holes were compared with 18 photoemission values from three groups, mostly of simple oxides on GaN. A change of insulator within one group's values was 0.63 eV off, against 1.03 eV for predicting no change, but among the metal oxides alone it was hardly better than predicting no change. Barriers for electrons failed the same check (1.6 eV off, no better than no change), and oxynitrides, the interface's own dipole and the other properties are unchecked.", "properties": {"barrier for holes": {"bar": "missed, with an error in a change of 0.63 eV, where 0.5 was allowed and predicting no change gives 1.03", "least_change_taken_as_resolved": "0.65 eV"}}, "failed": {"barrier for electrons": "an error in a change of 1.63 eV, against a bar of 0.50 and 1.60 for predicting no change"}}, "known_limit": "Against 12 measured cases on GaN and SiC, ten of this method's conduction edges were within about 0.8 eV, as often high as low. MgO's was about 3 eV too low, and that of an oxide of Al and Ti 1.5 eV too high. So a change in the barrier for electrons between insulators was no better than predicting none.", "caveats": ["By our own rule, a cell is partly crystallised if its cations' strongest Bragg peak is over half a perfect crystal's. Glassy ones have 0.15 to 0.4 of it, and some lie between.", "The hybrid's gaps of these glasses can miss those of real films by about 2 eV either way. Silica's is 9.9 eV against a measured 8.9 (Afanas'ev and Stesmans, 2000), and MgO's barriers on GaN are 2.3 eV for holes and 0.1 for electrons, against a measured 1.2 and 2.8 (Supardan and colleagues, 2019)."], "quench_ps": 15.0, "partly_crystallised": false, "density_g_cm3": 5.077, "optical_permittivity_zz": 3.548, "gap_ev": {"r2scan": 3.016, "hse06": 4.149, "dielectric_dependent_pbe0": 5.207, "dielectric_dependent_pbe0_with_vibrations": 5.09}, "cations": {"Ga": {"anions_around": 4.548, "median_bond_angstrom": 1.888}, "Zr": {"anions_around": 6.4, "median_bond_angstrom": 2.152}}, "largest_force_left_ev_angstrom": 0.036, "structure_from_learned_potential": {"lattice_angstrom": [[11.423, 0.0, 0.0], [0.0, 11.423, 0.0], [0.0, 0.0, 11.423]], "sites_fractional": [["O", 0.9178, 0.2577, 0.891], ["Ga", 0.3879, 0.3206, 0.3312], ["O", 0.2085, 0.2064, 0.9145], ["O", 0.8047, 0.8157, 0.0623], ["Ga", 0.9972, 0.133, 0.4909], ["O", 0.2454, 0.4713, 0.8221], ["Ga", 0.5641, 0.7007, 0.2347], ["O", 0.6738, 0.8016, 0.3051], ["O", 0.5365, 0.1733, 0.3423], ["Ga", 0.8844, 0.3528, 0.4712], ["O", 0.0549, 0.6506, 0.9553], ["O", 0.9557, 0.9862, 0.4459], ["O", 0.297, 0.561, 0.0571], ["Zr", 0.7934, 0.939, 0.3566], ["O", 0.5136, 0.1424, 0.0921], ["O", 0.5058, 0.3782, 0.2283], ["O", 0.1975, 0.9311, 0.3396], ["O", 0.9818, 0.2486, 0.3758], ["Ga", 0.8835, 0.4931, 0.2497], ["Ga", 0.4843, 0.2105, 0.7273], ["O", 0.4887, 0.3635, 0.7661], ["O", 0.4197, 0.5916, 0.6222], ["O", 0.544, 0.9135, 0.0117], ["O", 0.0898, 0.5525, 0.5805], ["O", 0.7862, 0.6153, 0.4734], ["Ga", 0.0183, 0.674, 0.7869], ["Ga", 0.2712, 0.6003, 0.2636], ["O", 0.9824, 0.0611, 0.913], ["Ga", 0.9829, 0.5036, 0.9927], ["Ga", 0.0547, 0.8744, 0.3834], ["O", 0.7397, 0.0937, 0.443], ["Ga", 0.5165, 0.0559, 0.231], ["O", 0.913, 0.3549, 0.1616], ["Ga", 0.6983, 0.2052, 0.3314], ["Ga", 0.5896, 0.4521, 0.8601], ["O", 0.4742, 0.5645, 0.8666], ["O", 0.3924, 0.0055, 0.4414], ["Ga", 0.3791, 0.4829, 0.734], ["O", 0.4893, 0.4065, 0.4469], ["Ga", 0.7698, 0.0918, 0.1194], ["O", 0.8303, 0.4558, 0.9574], ["O", 0.5756, 0.1515, 0.608], ["O", 0.0961, 0.2961, 0.6704], ["Ga", 0.1746, 0.6915, 0.5556], ["O", 0.6152, 0.3688, 0.9942], ["Ga", 0.4748, 0.1325, 0.4877], ["O", 0.2827, 0.6514, 0.4316], ["Ga", 0.9794, 0.2185, 0.2191], ["O", 0.652, 0.7023, 0.6359], ["Ga", 0.1874, 0.7078, 0.0415], ["Ga", 0.2557, 0.0836, 0.3832], ["O", 0.4214, 0.9297, 0.2263], ["O", 0.9333, 0.8369, 0.2778], ["O", 0.7245, 0.4885, 0.211], ["O", 0.9365, 0.5908, 0.1347], ["Ga", 0.4925, 0.7347, 0.6449], ["Ga", 0.6129, 0.451, 0.34], ["O", 0.9988, 0.5011, 0.8003], ["O", 0.1672, 0.713, 0.7264], ["O", 0.3305, 0.7752, 0.9962], ["O", 0.8057, 0.0182, 0.7095], ["O", 0.8887, 0.217, 0.5763], ["Ga", 0.5021, 0.3047, 0.0894], ["Ga", 0.2604, 0.1735, 0.0925], ["O", 0.0941, 0.389, 0.0066], ["O", 0.1553, 0.1243, 0.5061], ["O", 0.7307, 0.345, 0.4043], ["Ga", 0.6642, 0.8022, 0.9893], ["Zr", 0.7981, 0.8353, 0.7015], ["O", 0.0968, 0.1789, 0.1163], ["Ga", 0.7555, 0.5738, 0.6318], ["Ga", 0.8408, 0.1154, 0.8415], ["Ga", 0.7584, 0.3818, 0.0876], ["O", 0.0899, 0.8543, 0.0329], ["O", 0.7083, 0.4893, 0.7637], ["O", 0.2891, 0.4539, 0.3309], ["O", 0.4234, 0.8214, 0.7551], ["O", 0.3308, 0.1622, 0.696], ["O", 0.7317, 0.0773, 0.9641], ["O", 0.2876, 0.4148, 0.6043], ["Ga", 0.4282, 0.6429, 0.9976], ["Ga", 0.2712, 0.8419, 0.7199], ["O", 0.6979, 0.8115, 0.8356], ["Ga", 0.7464, 0.1399, 0.61], ["Ga", 0.2471, 0.4219, 0.9769], ["O", 0.3983, 0.7106, 0.248], ["O", 0.5794, 0.6062, 0.3643], ["O", 0.5032, 0.7932, 0.4894], ["Zr", 0.9556, 0.7663, 0.1194], ["O", 0.2019, 0.9595, 0.8066], ["O", 0.3089, 0.0346, 0.0163], ["O", 0.743, 0.2322, 0.756], ["O", 0.8881, 0.6734, 0.6729], ["O", 0.8942, 0.0783, 0.2149], ["O", 0.3068, 0.1774, 0.253], ["O", 0.5711, 0.6851, 0.0697], ["O", 0.152, 0.6883, 0.1983], ["Ga", 0.1279, 0.4477, 0.7005], ["Ga", 0.2315, 0.2477, 0.5966], ["Ga", 0.6635, 0.7293, 0.4571], ["Ga", 0.9505, 0.606, 0.5038], ["O", 0.7599, 0.8614, 0.5149], ["O", 0.3437, 0.2281, 0.4665], ["O", 0.2622, 0.8337, 0.5565], ["O", 0.4708, 0.109, 0.8502], ["O", 0.7145, 0.239, 0.1687], ["O", 0.961, 0.8321, 0.8024], ["O", 0.3452, 0.3149, 0.0511], ["Ga", 0.2961, 0.0896, 0.848], ["Ga", 0.57, 0.0626, 0.9606], ["O", 0.0417, 0.7412, 0.4719], ["O", 0.675, 0.0163, 0.2288], ["Ga", 0.0607, 0.9262, 0.8893], ["Ga", 0.3872, 0.9062, 0.0696], ["Ga", 0.0558, 0.2158, 0.9587], ["Ga", 0.3648, 0.5065, 0.4841], ["Zr", 0.8545, 0.3801, 0.7794], ["Zr", 0.3594, 0.8308, 0.395], ["O", 0.9545, 0.4837, 0.3897], ["O", 0.8616, 0.4433, 0.6069]]}, "structure_after_r2scan": {"lattice_angstrom": [[11.403, -0.021, 0.031], [-0.021, 11.591, 0.077], [0.031, 0.077, 11.266]], "sites_fractional": [["O", 0.9121, 0.2576, 0.9035], ["Ga", 0.3849, 0.3239, 0.3315], ["O", 0.21, 0.2026, 0.9138], ["O", 0.805, 0.8101, 0.0581], ["Ga", 0.9956, 0.1297, 0.4896], ["O", 0.2451, 0.4737, 0.8252], ["Ga", 0.5654, 0.7021, 0.2349], ["O", 0.6767, 0.8004, 0.3024], ["O", 0.5372, 0.1717, 0.3443], ["Ga", 0.8868, 0.3503, 0.4757], ["O", 0.054, 0.6508, 0.9559], ["O", 0.956, 0.9846, 0.446], ["O", 0.2975, 0.5636, 0.0631], ["Zr", 0.793, 0.9403, 0.3536], ["O", 0.5137, 0.1416, 0.0913], ["O", 0.5062, 0.3755, 0.2284], ["O", 0.1967, 0.9336, 0.3388], ["O", 0.9834, 0.248, 0.3762], ["Ga", 0.8835, 0.4892, 0.2522], ["Ga", 0.4833, 0.2144, 0.7286], ["O", 0.4876, 0.3647, 0.7673], ["O", 0.4183, 0.5916, 0.6215], ["O", 0.5435, 0.9128, 0.01], ["O", 0.0905, 0.5545, 0.582], ["O", 0.7919, 0.6159, 0.4714], ["Ga", 0.0173, 0.6743, 0.7866], ["Ga", 0.2727, 0.603, 0.2591], ["O", 0.9865, 0.0641, 0.9008], ["Ga", 0.9857, 0.5025, 0.995], ["Ga", 0.0539, 0.8746, 0.3812], ["O", 0.7404, 0.0927, 0.4435], ["Ga", 0.5153, 0.0566, 0.2339], ["O", 0.912, 0.3545, 0.1632], ["Ga", 0.6975, 0.2084, 0.337], ["Ga", 0.5873, 0.453, 0.8616], ["O", 0.4723, 0.5632, 0.8688], ["O", 0.3903, 0.0068, 0.4437], ["Ga", 0.3781, 0.4822, 0.7341], ["O", 0.487, 0.4088, 0.4479], ["Ga", 0.767, 0.0953, 0.121], ["O", 0.8314, 0.4587, 0.96], ["O", 0.5748, 0.157, 0.6081], ["O", 0.0948, 0.2986, 0.6738], ["Ga", 0.1757, 0.6919, 0.555], ["O", 0.6169, 0.3659, 0.9938], ["Ga", 0.4706, 0.1328, 0.4907], ["O", 0.2838, 0.6526, 0.4298], ["Ga", 0.9795, 0.2189, 0.2182], ["O", 0.6522, 0.697, 0.6317], ["Ga", 0.1859, 0.7133, 0.0391], ["Ga", 0.2539, 0.0835, 0.3833], ["O", 0.4209, 0.9308, 0.2277], ["O", 0.9327, 0.8399, 0.2747], ["O", 0.7247, 0.4852, 0.2125], ["O", 0.9389, 0.5889, 0.1386], ["Ga", 0.4936, 0.7318, 0.6426], ["Ga", 0.6121, 0.4508, 0.3414], ["O", 0.9992, 0.4999, 0.8034], ["O", 0.1675, 0.713, 0.7275], ["O", 0.3308, 0.7762, 0.994], ["O", 0.8017, 0.018, 0.7104], ["O", 0.8898, 0.2132, 0.5773], ["Ga", 0.5025, 0.3013, 0.0895], ["Ga", 0.2603, 0.1723, 0.0896], ["O", 0.0964, 0.3892, 0.0092], ["O", 0.154, 0.1251, 0.5082], ["O", 0.7307, 0.3452, 0.4094], ["Ga", 0.663, 0.8029, 0.9872], ["Zr", 0.7996, 0.8368, 0.6991], ["O", 0.0959, 0.1771, 0.1151], ["Ga", 0.759, 0.573, 0.6329], ["Ga", 0.8406, 0.117, 0.8408], ["Ga", 0.7583, 0.3804, 0.0892], ["O", 0.0872, 0.8539, 0.0285], ["O", 0.7083, 0.4885, 0.7658], ["O", 0.2893, 0.4573, 0.3285], ["O", 0.425, 0.8173, 0.7537], ["O", 0.3305, 0.1655, 0.6952], ["O", 0.7317, 0.0756, 0.9645], ["O", 0.2858, 0.4153, 0.6042], ["Ga", 0.4277, 0.6452, 0.998], ["Ga", 0.2728, 0.8397, 0.7201], ["O", 0.6949, 0.8109, 0.8312], ["Ga", 0.7449, 0.1403, 0.6112], ["Ga", 0.249, 0.4264, 0.983], ["O", 0.4002, 0.7134, 0.2455], ["O", 0.5824, 0.6051, 0.3642], ["O", 0.5036, 0.7934, 0.4857], ["Zr", 0.9545, 0.7623, 0.1184], ["O", 0.2044, 0.9582, 0.8033], ["O", 0.3088, 0.0328, 0.0165], ["O", 0.7453, 0.2331, 0.7569], ["O", 0.8876, 0.6729, 0.6759], ["O", 0.8924, 0.081, 0.216], ["O", 0.3063, 0.1772, 0.2514], ["O", 0.5713, 0.6853, 0.0681], ["O", 0.1525, 0.6933, 0.1983], ["Ga", 0.1278, 0.4482, 0.7027], ["Ga", 0.2288, 0.2498, 0.5965], ["Ga", 0.6671, 0.7269, 0.4555], ["Ga", 0.9543, 0.6044, 0.4999], ["O", 0.7606, 0.8601, 0.5135], ["O", 0.342, 0.2299, 0.4658], ["O", 0.2618, 0.833, 0.555], ["O", 0.4713, 0.107, 0.848], ["O", 0.7127, 0.2389, 0.1717], ["O", 0.9621, 0.8335, 0.7975], ["O", 0.3463, 0.3151, 0.0497], ["Ga", 0.2966, 0.0869, 0.8466], ["Ga", 0.5701, 0.0611, 0.9603], ["O", 0.0433, 0.7399, 0.4684], ["O", 0.6726, 0.0124, 0.2268], ["Ga", 0.0598, 0.9279, 0.8837], ["Ga", 0.387, 0.9053, 0.0696], ["Ga", 0.0566, 0.2151, 0.9556], ["Ga", 0.3635, 0.5087, 0.4827], ["Zr", 0.854, 0.3815, 0.7866], ["Zr", 0.3594, 0.8326, 0.3935], ["O", 0.958, 0.4794, 0.392], ["O", 0.8614, 0.4405, 0.6109]]}, "run_times": ["r²SCAN and HSE06 on the channel's crystal in our DFT code (4 atoms): 11 s on 16 vCPUs (Intel Xeon).", "melt, quench and vibrations of the glass with PET-MAD, 6 runs (120 atoms): 2,066 to 2,532 s each on 4 vCPUs (AMD EPYC).", "r²SCAN relaxation of the glass in our DFT code, 6 runs (120 atoms): 149 to 357 s each on 16 vCPUs (AMD EPYC, Intel Xeon).", "levels of the glass in our DFT code, once with HSE06 and twice with dielectric-dependent PBE0, 6 runs (120 atoms): 392 to 522 s each on 16 vCPUs (AMD EPYC).", "melt and quench of the insulator on the channel with PET-MAD, 10 runs (302 atoms): 672 to 1,712 s each on 16 vCPUs (AMD EPYC, Intel Xeon).", "r²SCAN relaxation of the stack in our DFT code, 10 runs (392 atoms): 501 to 962 s each on 16 vCPUs (Intel Xeon)."]}